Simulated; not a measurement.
{"formula": "PaRh3H", "space_group": "Pm-3m", "property": "orbital make-up of the electronic states", "method": {"name": "r²SCAN, with Löwdin's projections of the states", "program": "our DFT code", "known_error": "In our tests on 61 crystals, our DFT code and VASP agreed within 0.05 eV on a centre and 1 point on a share nine times in ten, but another choice of orbitals often changes a share by 10 to 60% of itself, and typically moves a centre by 0.1 eV, or by 0.3 for an early metal's d and 0.7 for a metal's p."}, "notes": ["Our DFT code projects the states on free atoms' orbitals, made orthogonal by Löwdin's method, and our own script averages over energy, so counts and shares are approximate.", "A shell's centre is the mean energy of the middle 80% of its filled states, over all its element's atoms, and its marks are the means around their 10% and 90% points. Its count includes its share of the bonds, so a formally empty shell has one too.", "Energies are from the Fermi level, and states are counted down to −12 eV, or −17 for Pa 6d. A shell may have gaps between its marks, so its centre is a mean and needn't be a level. Weight in a distant band can pull a mark far out, and the centre too.", "In reality the 5f states of Pa are much changed by spin–orbit coupling and by correlation, which are left out, so their figures are only a rough guide.", "Densities of states are of both spins, and are converged to about 5%, except beside narrow peaks and in dips. Those at the Fermi level are averaged over about 0.1 eV, so beside a steep edge they take in its tail.", "The rest of the states lies in shells that aren't named, such as most elements' outer s, or in no orbital, as between the atoms. Most metals' empty p shells aren't projected on, so their neighbours' counts and shares take in part of that weight.", "The d shell of Pa is wide enough to take in part of the neighbours' states, so its weight in the filled states and at the Fermi level can be too high.", "The remaining notes are on the crystal's structure and ground state.", "Few compounds of Pa have been made, so a missing competing phase is likelier than usual.", "DFT can miss strong correlation in the 5f bands of protactinium, so the real states at the Fermi level may be quite different."], "structure": {"cell": {"a": 4.071}, "sites": [["Pa", "1a", 0, 0, 0], ["Rh", "3c", 0, 0.5, 0.5], ["H", "1b", 0.5, 0.5, 0.5]], "relaxed_in": "r²SCAN", "starting_structure": "a calculated one from the Open Quantum Materials Database"}, "values": {"filled_shells": {"Pa 6d": {"electrons_per_atom": 3.1, "centre_eV": -3.49, "lower_mark_eV": -5.4, "upper_mark_eV": -1.1}, "Pa 5f": {"electrons_per_atom": 1.6, "centre_eV": -2.34, "lower_mark_eV": -4.3, "upper_mark_eV": -0.7}, "Rh 4d": {"electrons_per_atom": 8.2, "centre_eV": -2.86, "lower_mark_eV": -4.8, "upper_mark_eV": -1.0}, "H 1s": {"electrons_per_atom": 1.0, "centre_eV": -7.88, "lower_mark_eV": -8.9, "upper_mark_eV": -5.5}}, "states_at_the_fermi_level_per_eV_per_atom": 0.7, "mean_states_per_eV_per_atom_in_ranges_from_the_fermi_level": {"−1.5 to 0 eV": 0.71, "−0.3 to 0 eV": 0.72, "0 to 0.3 eV": 0.45, "0 to 1.5 eV": 1.03}, "shares_at_the_fermi_level_percent": {"Rh 4d": 85, "Pa 5f": 6, "Pa 6d": 4, "the rest": 5}, "states_at_the_fermi_level_per_eV_per_atom_of_its_element": {"Pa 6d": 0.14, "Pa 5f": 0.21, "Rh 4d": 0.99, "H 1s": 0.007}}, "ground_state": {"method": "r²SCAN", "program": "our DFT code", "energy_above_hull_meV_per_atom": 0, "magnetic_order": "none"}, "notes_on_the_results": {"notes": ["Within 1.5 eV of the Fermi level the density of states, per eV and atom and averaged over about 0.1 eV, is highest (4.99) at the upper end of that range. Within 1.5 eV of the Fermi level it is lowest (0.095) at +0.55 eV."]}, "run_times": {"this_property": ["Our DFT code, r²SCAN single point with density of states, 2 runs (5 atoms, 16×16×16 k-mesh for the density of states, spin-polarised): 50 s (9×9×9 k-mesh) and 72 s (13×13×13 k-mesh) on 4 vCPUs (Intel Xeon)."]}}